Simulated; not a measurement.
{"formula": "SrAuSb", "space_group": "P6_3/mmc", "property": "optical response and colour of a metal", "method": {"name": "r²SCAN+rVV10", "program": "dft", "known_error": "In our tests on 21 metals, its reflectance near 633 nm missed the measured one by 4 percentage points in the median, but by 19 to 28 in copper, TiN and AuAl₂, and in an earlier test by 38 in VN."}, "notes": ["The spectrum is that of independent particles, without local fields or spin–orbit coupling. The free electrons' damping isn't calculated, but taken as 0.1 eV. The transitions between bands are smeared by 0.1 eV, and their lifetimes, which would smooth peaks and dips, are left out.", "A reflectance is a flat surface's at normal incidence, and the colour is that of its mirror reflection in daylight. They and ε are means over polarisations. The film is free-standing and has that mean ε, and the sunlight is AM1.5G. The sphere is far smaller than the wavelength, and a value for a range is a mean over photon energy.", "r²SCAN+rVV10 puts the filled d bands of Au too high, so any transitions from them begin too low, in a true metal by some tenths of an eV."], "caution": "Some of these results are doubtful; see the notes after them.", "values": {"unscreened_plasma_energy_of_free_electrons_eV": null, "polarisation_of_plasmon_and_onset": "none, as they are those of the mean ε", "lowest_plasmon_eV": null, "interband_onset_eV": null, "reflectance_percent": {"450 nm": 49, "550 nm": 51, "633 nm": 52, "650 nm": 51}, "permittivity_at_633_nm": {"ε1": 18, "ε2": 24}, "interband_ε2": {"0.5 eV": 12, "0.75 eV": 10, "1 eV": 7.3, "1.25 eV": 6.1, "1.5 eV": 5.7, "2 eV": 24, "3 eV": 10, "5 eV": 6.0}, "colour_CIELAB": {"L*": 77, "a*": 0, "b*": 2, "C*": 2}, "sunlight_absorbed_by_an_opaque_piece_percent": 56, "daylight_through_a_10_nm_film_percent": 19, "width_of_hyperbolic_range_eV": 0.0, "absorption_of_a_small_sphere_in_water_um2_per_um3": {"400 to 700 nm": 13, "700 to 1350 nm": 2.1}, "mean_interband_ε2_from_800_to_2500_nm": 8.0}, "structure": {"cell": {"a": 4.7, "c": 8.681}, "sites": [["Sr", "2a", 0, 0, 0], ["Au", "2c", "1/3", "2/3", 0.25], ["Sb", "2d", "1/3", "2/3", 0.75]], "relaxed_in": "r²SCAN+rVV10", "starting_structure": "a calculated one from the Open Quantum Materials Database"}, "ground_state": {"method": "r²SCAN+rVV10", "program": "dft", "energy_above_hull_meV_per_atom": 0, "magnetic_order": "none"}, "notes_on_the_results": {"notes": ["In this method it is a semimetal, whose few free carriers depend on how the Fermi level is smeared. Their plasma energy comes out about 1.3 eV (1.5 across c and 0.4 along c), which is too rough to count as a value, and the plasmon gets none either.", "Up to 8 eV, the mean ε₂ of the transitions between bands has local peaks of 12 at 0.6 eV, 23 at 2.1 eV and 5.1 at 7.0 eV. It is already over 1 at 0.3 eV, the lowest energy that is looked at, so no onset is given.", "At 633 nm, depending on the polarisation, it reflects 51% across c and 55% along c, a contrast of 4 points.", "The absorption of a small sphere of it in water has no strong, clear peak between 0.5 and 5 eV, but rises to 72 μm² per μm³ by 5 eV. The sphere's plasmon needs ε₁ near −3.5 and a small ε₂.", "From 3.96 eV to 7.07 eV, ε₁ is negative for one polarisation and positive for another, and that is the widest of several such stretches. But to count as hyperbolic it has to be larger in size than ε₂ in both, and no such range is 0.05 eV wide. Within that stretch it comes nearest at 4.80 eV, where ε is −3.4 + 6.7i across c and 4.3 + 5.0i along c.", "The remaining notes are on the crystal's structure and ground state.", "Learned potentials relaxed some other structures of this formula and put them higher, and DFT didn't calculate them, so one may still be lower."]}, "run_times": {"this_property": ["r²SCAN+rVV10 single point with independent-particle optics (6 atoms, 405 k-points, 56 empty bands): 9.9 min on 4 vCPUs (AMD EPYC)."]}}